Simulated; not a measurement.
{"defect": "P in place of Si", "passivant": "H", "place": "3.1 Å into the Si from interface 1, the upper (001) face of Si under HfO₂", "stack": "HfO₂ on Si(001)", "series": ["H beside an impurity on one Si site of Si (at Si85) in a stack of HfO₂ on Si(001), by the impurity", "H beside P on the Si site of Si in a stack of HfO₂ on Si(001), by its depth at interface 1, the upper (001) face of Si under HfO₂"], "model": "The clean cell has 237 atoms and is 10.9 × 10.9 Å in the plane. It repeats 17 Å of Si and 14 Å of amorphous HfO₂, with no vacuum. The cell is a periodic stack of 17 Å of Si(001), at its own r²SCAN lattice in the plane, and 14 Å of amorphous HfO₂, of about 10.0 g/cm³. The channel's two faces have 24 Si–O and 4 Si–H bonds, and 2 Si–Si between their own atoms. The film has just enough oxygen to close every shell. The learned potentials NEP89 and PET-MAD melted the film and cooled it over about 160 ps, with restraints that kept the faces' chosen bonds, the layers and a small dipole, and kept it from crystallising. It was chosen from several such quenches for a clean gap and a weak field in the channel, in r²SCAN. r²SCAN made and undid 24 defects in it, to let it settle, and relaxed its atoms and its period. A real interface has many local structures, and this is only one model.", "method": "Plane-wave PAW DFT in our DFT code, with waves that fade out about a cutoff of 510 eV and end at 561, the one k-point (¼, ¼, ¼) and 0.01 eV of Gaussian smearing. The meta-GGA r²SCAN and the screened hybrid HSE06 each relaxed all the atoms, at a fixed lattice. The learned potential PET-MAD, which knows no charge, relaxed 48 starts of the bare defect and 80 with the passivant, and proposed their forms. Rough neutral single points, and then the relaxed states' orbitals, suggested which charges could be stable with the Fermi level between about -0.2 and 1.4 eV on HSE06's scale below. No charge past ±4 was tried, nor past ±2 in a cell that differs from the clean one only by an O atom or an added H. r²SCAN relaxed the likeliest forms, and any that were built by rule, with the charge +1, 0 or −1 when bare and +2, +1, 0, −1 or −2 with the passivant. In each charge that the bare defect or the passivated one held, it also relaxed any new form among the lowest two that another learned potential found from those forms and 32 or more distortions. For the bare and the passivated defect that search had two rounds, whose starts and forms are counted together, repeats included. The second had more and other distortions, and handed up to twice as many forms to r²SCAN. Since the first binding energies suggested that the two cells had settled differently, each was then also started from the other's stable states, with the passivant taken out or put in as ions. HSE06 relaxed the lowest of them, and further starts. Each charge's lowest state was then solved again with a free spin and a search for lower electronic states. A charge counts only if it stays at the defect, and its periodic images are removed by this study's own solution of Komsa and Pasquarello's model for layered dielectrics. The single points are only of the charges that HSE06 holds. So small a cell can't show a shallow level. A layer's band edges are calculated apart, in the same functional on a k-mesh, and lined up by the potential at its inner atoms. They are the bulk material's, and lack a thin layer's confinement, though a monolayer's are those of the lone sheet. A crystal's have r²SCAN's shift from spin–orbit coupling, which nothing else has, and a glass's lie in the tails of its bands. No energy has vibrations or temperature.", "known_errors": "Against 10 measured activation energies of H₂'s reaction with dangling bonds and of the H's loss, with zero-point terms, HSE06 was 0.35 eV off on average (16% of their size). That missed our marks, but beat predicting no change between like cases. The others' mean misses were: HISS 0.36 eV (17%), r²SCAN 0.39 eV (18%). At the Si and Ge of a channel, its barriers counted from H₂ in the gas were on average 0.33 eV too low (21%), and its energies to free an H atom 0.48 eV too high (18%). Some of the measured barriers count from H₂ dissolved in the oxide, which could move that first error by 0.1 eV (6%) either way. Those are all in Si, SiGe, SiC or SiO₂, and no other material's, passivant's or step's energy was checked. r²SCAN's anharmonic X–H stretches were on average 2.6% from 12 measured ones, some of them on free surfaces. That failed our check, as it did no better between like cases than predicting no change. Against 10 measured levels of dangling bonds at Si and SiC under SiO₂, HSE06 was 0.58 eV off on average (28% of the gap). That failed our check, as it did no better between like cases than predicting no change. On Si its +1/0 levels were on average 0.31 eV too low (28%), and its 0/−1 levels 0.13 eV too high (12%). On SiC those of a C adatom over a second-layer C, which may not be the measured centre, were 2.01 eV too high (62%). Against 46 measured levels of main-group defects in bulk crystals, placed in the middle of such stacks' channels, HSE06 gave a value for 43, and was 0.13 eV off on average (7% of the gap). That missed our marks, but beat predicting no change between like cases. Against 24 measured levels of transition metals placed likewise, HSE06 was 0.18 eV off on average (13% of the gap). That passed our check. Against 9 measured levels in insulators, which are less surely assigned, HSE06 gave a value for 7, and was 0.54 eV off on average (8% of the insulator's calculated gap), mostly too low. That missed our marks, but beat predicting no change between like cases. Against 36 measured valence offsets at insulators, HSE06 was 0.73 eV off on average (36% of their size), mostly too low. That missed our marks, but beat predicting no change between like cases. HSE06's isotropic hyperfine couplings were a median of 22% from 9 measured ones. That missed our marks, but beat predicting no change between like cases. This stack's HSE06 barrier for holes from Si into amorphous HfO₂, as a mean over its interfaces, is 0.20 eV (8%) under the median of 6 laboratories' measurements, which span 0.6 eV. This stack's HSE06 barrier for electrons from the valence edge of Si into amorphous HfO₂, as a mean over its interfaces, is 0.07 eV (2%) under one laboratory's measurement. A 4×4 k-mesh moved r²SCAN's formation energies of seven defects by up to 0.03 eV (about 1%) in a stack on Si that is 12 Å wide, and a Si vacancy's by 0.18 eV (about 5%) in one of 11 Å. The search for forms had one round unless the method says two, and it can miss a lower one, above all in a glass. After one round, a harder search put some charge over 0.1 eV lower in r²SCAN in 18 of 70 random defects, by 0.55 eV on average (19% of those formation energies) and up to 1.3. After two, a third round did so in 8 of 50 others, by 0.47 eV on average (23% of those formation energies) and up to 1.0. A state with fewer than two unpaired electrons had our DFT code's light search for lower electronic states, and its standard one lowered none of 180 such states. In 139 defects, VASP's r²SCAN levels on the same structures differed by 0.02 eV on average (0.8% of the first layer's HSE06 gap). In 73 cases drawn at random, a wider search from another seed found a passivated form over 0.1 eV lower in r²SCAN for 21, by up to 3.44 eV (74% of its binding energy). In 69 cases, VASP's r²SCAN binding energy on the same structures differed by 0.03 eV on average (0.5%).", "notes": ["The lone interstitial: In HSE06's charge +1 it brings the new bonds Si36–H238 and Si43–H238. In HSE06's charge −1 it brings the new bond Si55–H238.", "At a level outside the gap of Si, one of the two charges would in time give its carrier to those bands. It stays at the defect here, since this thin cell's gap is wider or its own atoms hold it.", "Bare: In HSE06's charge 0 the unpaired carrier is diffuse, with 42% of its spin near the defect and at most 6% on any atom, and the level +1/0 lies near or past a band edge. So that may be a shallow state which this small cell confines, and whose depth it can't give.", "With the passivant: In charge +2 it lies 0.5 Å into the Si from interface 1, the upper (001) face of Si under HfO₂.", "With the passivant: In charge +1 it lies 1.9 Å into the Si from interface 1, the upper (001) face of Si under HfO₂.", "With the passivant: In charge 0 it lies 0.7 Å into the Si from interface 1, the upper (001) face of Si under HfO₂."], "conventions": "Edges, levels and orbitals count from each functional's own valence edge of Si, where that layer comes nearest to the bare defect, though a lone interstitial inside that layer counts from the edge at its own place. A built-in field makes that edge vary with depth, which moves any energy that changes the charge. A binding energy is what it takes to remove the passivant, and a reaction energy is negative where passivation gives energy off. An energy at an edge or at mid-gap has the Fermi level there in Si, and each defect in its lowest held charge. Atoms keep their numbers in the clean stack, added ones follow those, and z runs across the layers. Each near atom is at its periodic image nearest the defect, so a bond may cross the cell's edge. An IAO charge is an atom's charge in our DFT code's intrinsic atomic orbitals.", "band_edges_eV": {"HSE06": {"Si": {"valence": 0.0, "conduction": 1.13}, "amorphous HfO₂": {"valence": -2.21, "conduction": 3.35}}, "HISS": {"Si": {"valence": 0.0}, "amorphous HfO₂": {"conduction": 3.82}}, "TASK": {"Si": {"valence": 0.0, "conduction": 1.0}, "amorphous HfO₂": {"valence": -1.94, "conduction": 3.38}}, "r²SCAN": {"Si": {"valence": 0.0, "conduction": 0.76}, "amorphous HfO₂": {"valence": -1.7, "conduction": 2.75}}, "G₀W₀ from HSE06, in the bulk crystal, on HSE06's scale, with no like correction to the defect's levels": {"known_error": "G₀W₀'s edges aren't shown to be better than the hybrids'.", "Si": {"valence": -0.55, "conduction": 0.86}}}, "binding_energy_eV": {"against a free H atom": {"with both in charge +1": {"HSE06": 0.97, "HISS": 0.97, "r²SCAN": 1.11}, "with both in charge 0": {"HSE06": 2.03, "HISS": 2.11}, "at the valence edge": {"HSE06": 3.31, "HISS": 3.54, "r²SCAN": 3.07}, "at mid-gap": {"HSE06": 2.75, "HISS": 2.84, "r²SCAN": 2.69}, "at the conduction edge": {"HSE06": 2.18, "HISS": 2.13, "r²SCAN": 2.31}}}, "effect on the gap of Si": {"bare, it has the charge +1 across the gap, as a fixed charge or an ionised donor; with the passivant, it has the charge +2 across the gap, as a fixed charge or an ionised donor": ["HSE06", "HISS", "TASK", "r²SCAN"]}, "lowest_held_charges_as_the_Fermi_level_rises_through_that_gap": {"bare": {"HSE06": ["+1"], "HISS": ["+1"], "TASK": ["+1"], "r²SCAN": ["+1"]}, "passivated": {"HSE06": ["+2"], "HISS": ["+2"], "TASK": ["+2"], "r²SCAN": ["+2"]}}, "charge_transition_levels_eV": {"bare": {"+1/0": {"HSE06": 1.14, "HISS": 1.47}, "0/−1": {"HSE06": 1.51, "HISS": 1.72}}, "passivated": {"+2/0": {"HSE06": 1.21, "HISS": 1.45, "TASK": 1.14, "r²SCAN": 0.95}, "+1/0, which are never the lowest together in HSE06": {"HSE06": 0.08, "HISS": 0.33, "TASK": 0.14, "r²SCAN": -0.06}, "0/−2": {"HSE06": 1.74, "HISS": 2.07, "TASK": 1.58}}}, "agreement_of_the_functionals": {"spread_of_the_binding_energy_at_mid-gap": "0.15 eV, or 5% of HSE06's binding energy", "all_give_the_reaction_with_the_elements_one_sign": true}, "bare_at_mid-gap_in_HSE06": [{"charge": "+1", "net_spin_moment_mu_B": 0, "atoms": [{"atom": "P238", "bonds_angstrom": {"Si74": 2.334, "Si77": 2.344, "Si90": 2.354, "Si93": 2.358}, "bond_angles_degrees": [104.5, 105.0, 111.1, 111.8, 111.9, 112.8], "iao_charge": -0.02}], "new_bonds_angstrom": {"Si74–P238": 2.33, "Si90–P238": 2.35, "Si93–P238": 2.36}, "largest_move_of_a_host_atom_angstrom": {"within 5 Å": 0.12, "beyond": 0.16}, "included_correction_for_periodic_images_eV": 0.04}], "passivated_in_HSE06": [{"charge": "+2", "net_spin_moment_mu_B": 0, "atoms": [{"atom": "P238", "bonds_angstrom": {"Si74": 2.334, "Si77": 2.347, "Si90": 2.351, "Si93": 2.362}, "bond_angles_degrees": [104.5, 105.8, 111.1, 111.3, 111.6, 112.8], "iao_charge": -0.02}, {"atom": "H239", "bonds_angstrom": {"O144": 0.965}, "iao_charge": 0.37}, {"atom": "O144", "bonds_angstrom": {"H239": 0.965, "Hf138": 2.122, "Hf182": 2.288}, "bond_angles_degrees": [112.2, 121.3, 126.3], "iao_charge": -0.79, "iao_charge_in_the_clean_stack": -0.81}, {"atom": "Hf171", "bonds_angstrom": {"O140": 2.032, "O149": 2.095, "O209": 2.133, "O189": 2.153, "O232": 2.192, "O207": 2.21, "O200": 2.349}, "iao_charge": 1.57, "iao_charge_in_the_clean_stack": 1.56}], "new_bonds_angstrom": {"Si74–P238": 2.33, "Si77–P238": 2.35, "Si90–P238": 2.35, "Si93–P238": 2.36, "O144–H239": 0.97}, "broken_bonds_angstrom": {"O144–Hf171": 3.05}, "largest_move_of_a_host_atom_angstrom": {"within 5 Å": 0.77, "beyond": 0.15}, "included_correction_for_periodic_images_eV": 0.0, "near_atoms_angstrom": {"Si93": [0.81, 1.32, -0.97], "O107": [0.86, -1.56, 0.77], "Si102": [1.91, -0.4, 0.22], "O105": [-1.72, 1.26, 0.96], "P238": [-0.5, -0.01, -2.42], "Si90": [-1.8, -1.39, -1.03], "H113": [2.56, 0.23, 1.39], "O177": [0.18, 0.33, 3.57], "O114": [-0.05, 3.02, 1.99], "O226": [-1.48, -1.54, 3.45], "Hf138": [-1.83, 0.55, 3.69], "Si77": [0.8, -1.27, -3.91], "Si74": [-1.84, 1.32, -3.8], "O139": [2.3, -1.79, 3.4], "Hf166": [0.46, -1.73, 4.28], "Hf163": [1.05, 2.28, 3.95], "O144": [-3.04, 2.25, 3.37], "O199": [2.71, 1.09, 4.23], "O214": [-0.98, 2.38, 4.58], "H239": [-3.84, 2.29, 2.83], "O189": [-3.74, -0.37, 4.39], "O219": [1.56, -0.78, 5.72], "O200": [-1.86, 0.27, 5.74], "Hf182": [-2.39, 4.04, 4.64], "Hf171": [-4.07, 1.05, 5.98], "O207": [-2.76, 2.78, 6.38], "O149": [-5.2, 2.49, 4.98], "O209": [4.91, 0.1, 6.1], "O140": [-3.74, -0.53, 7.22], "O232": [-4.87, 2.31, 7.58]}}, {"charge": "+1", "net_spin_moment_mu_B": 1, "atoms": [{"atom": "P238", "bonds_angstrom": {"Si93": 2.273, "Si77": 2.303, "Si74": 2.323, "Si90": 2.353}, "bond_angles_degrees": [102.7, 108.0, 108.9, 109.1, 111.6, 116.1], "iao_charge": -0.01}, {"atom": "H239", "bonds_angstrom": {"Si103": 1.511}, "iao_charge": -0.17}, {"atom": "Si93", "bonds_angstrom": {"P238": 2.273, "Si102": 2.341, "Si88": 2.377}, "bond_angles_degrees": [104.5, 115.5, 116.6], "iao_charge": 0.0, "iao_charge_in_the_clean_stack": -0.15}, {"atom": "Si103", "bonds_angstrom": {"H239": 1.511, "O114": 1.609, "O105": 1.666, "Si92": 2.4}, "bond_angles_degrees": [104.1, 104.7, 107.7, 107.7, 110.6, 121.5], "iao_charge": 1.18, "iao_charge_in_the_clean_stack": 1.05}, {"atom": "O109", "bonds_angstrom": {"Si98": 1.621, "Hf141": 2.021}, "bond_angles_degrees": [159.3], "iao_charge": -0.86, "iao_charge_in_the_clean_stack": -0.85}, {"atom": "Hf138", "bonds_angstrom": {"O177": 1.972, "O200": 2.023, "O144": 2.045, "O226": 2.19, "O214": 2.214, "O189": 2.431}, "iao_charge": 1.52, "iao_charge_in_the_clean_stack": 1.54}, {"atom": "Hf166", "bonds_angstrom": {"O139": 2.04, "O219": 2.049, "O132": 2.081, "O226": 2.083, "O229": 2.163, "O178": 2.196}, "iao_charge": 1.57, "iao_charge_in_the_clean_stack": 1.59}, {"atom": "O177", "bonds_angstrom": {"Hf138": 1.972, "Hf163": 2.021}, "bond_angles_degrees": [111.0], "iao_charge": -0.78, "iao_charge_in_the_clean_stack": -0.79}], "new_bonds_angstrom": {"Si74–P238": 2.32, "Si77–P238": 2.3, "Si90–P238": 2.35, "Si93–P238": 2.27, "Si103–H239": 1.51}, "broken_bonds_angstrom": {"Si93–Si103": 3.1, "O109–Hf138": 3.04, "Hf166–O177": 3.07}, "largest_move_of_a_host_atom_angstrom": {"beyond": 0.32}, "hirshfeld_spins": {"Si93": 0.42, "Si103": 0.09, "P238": 0.09}, "hyperfine_couplings_MHz": [{"atom": "Si93", "isotope": "Si-29", "isotropic": -431.0, "principal_values": [-540.8, -378.9, -373.3]}, {"atom": "Si103", "isotope": "Si-29", "isotropic": -172.8, "principal_values": [-185.9, -167.0, -165.5]}, {"atom": "P238", "isotope": "P-31", "isotropic": 103.9, "principal_values": [86.5, 96.4, 128.9]}, {"atom": "H239", "isotope": "H-1", "isotropic": 62.6, "principal_values": [51.4, 56.1, 80.4]}], "localised_orbitals": [{"eV": -0.11, "spin": "up", "filling": 1.0, "share_on_the_near_atoms": 0.72, "largest_shares": {"Si93": 0.32, "H239": 0.09, "P238": 0.08}}], "included_correction_for_periodic_images_eV": 0.02}, {"charge": "0", "net_spin_moment_mu_B": 0, "atoms": [{"atom": "P238", "bonds_angstrom": {"Si74": 2.273, "Si77": 2.299, "Si93": 2.315}, "bond_angles_degrees": [103.5, 108.4, 108.7], "iao_charge": -0.27}, {"atom": "H239", "bonds_angstrom": {"O177": 0.962}, "iao_charge": 0.38}, {"atom": "Hf166", "bonds_angstrom": {"O139": 2.057, "O132": 2.065, "O219": 2.066, "O226": 2.101, "O229": 2.144, "O178": 2.153}, "iao_charge": 1.55, "iao_charge_in_the_clean_stack": 1.59}, {"atom": "O177", "bonds_angstrom": {"H239": 0.962, "Hf138": 2.134, "Hf163": 2.183}, "bond_angles_degrees": [110.2, 123.4, 125.3], "iao_charge": -0.76, "iao_charge_in_the_clean_stack": -0.79}], "new_bonds_angstrom": {"Si74–P238": 2.27, "Si77–P238": 2.3, "Si93–P238": 2.32, "O177–H239": 0.96}, "broken_bonds_angstrom": {"Hf166–O177": 3.07}, "largest_move_of_a_host_atom_angstrom": {"within 5 Å": 1.32, "beyond": 0.21}, "included_correction_for_periodic_images_eV": -0.04}, {"charge": "−2", "net_spin_moment_mu_B": 0, "atoms": [{"atom": "P238", "bonds_angstrom": {"Si74": 2.239, "Si93": 2.249}, "bond_angles_degrees": [111.6], "iao_charge": -0.4}, {"atom": "H239", "bonds_angstrom": {"Si77": 1.509}, "iao_charge": -0.07}, {"atom": "O123", "bonds_angstrom": {"Si5": 1.631, "Hf169": 2.057}, "bond_angles_degrees": [139.3], "iao_charge": -0.87, "iao_charge_in_the_clean_stack": -0.88}, {"atom": "Hf211", "bonds_angstrom": {"O184": 1.98, "O181": 1.99, "O175": 2.046, "O131": 2.046, "O202": 2.087}, "iao_charge": 1.53, "iao_charge_in_the_clean_stack": 1.56}], "new_bonds_angstrom": {"Si74–P238": 2.24, "Si77–H239": 1.51, "Si93–P238": 2.25}, "broken_bonds_angstrom": {"O123–Hf211": 3.08}, "largest_move_of_a_host_atom_angstrom": {"within 5 Å": 1.36, "beyond": 0.42}, "localised_orbitals": [{"eV": 0.37, "spin": "both", "filling": 1.0, "share_on_the_near_atoms": 0.74, "largest_shares": {"P238": 0.32, "H239": 0.07}}, {"eV": 0.52, "spin": "both", "filling": 1.0, "share_on_the_near_atoms": 0.61, "largest_shares": {"Si90": 0.31, "P238": 0.09}}], "included_correction_for_periodic_images_eV": 0.12}], "hydrogen's_vibrations_in_r²SCAN": {"charge": "+2", "stretches_with_only_that_bond's_atoms_moving_per_cm": [{"bond": "O144–H239", "length_angstrom": 0.97, "with_H": {"harmonic": 3630, "anharmonic_fundamental": 3406}, "with_D": {"harmonic": 2643, "anharmonic_fundamental": 2524}}], "harmonic_modes_of_its_H_with_all_other_atoms_held_per_cm": [738, 856, 3525], "their_zero_point_energy_eV": {"H": 0.317, "D": 0.225}}, "higher_forms_with_the_passivant": {"charge +2": {"r²SCAN": [{"eV_higher": 0.79, "net_spin_moment_mu_B": 0, "new_bonds_angstrom": {"Si77–P238": 2.36, "Si90–P238": 2.36, "Si93–P238": 2.36, "O139–H239": 0.97}}, {"eV_higher": 1.01, "net_spin_moment_mu_B": 0, "new_bonds_angstrom": {"Si77–P238": 2.36, "Si90–P238": 2.36, "Si93–P238": 2.36, "O110–H239": 0.99, "Hf146–O203": 2.61}}, {"eV_higher": 1.6, "net_spin_moment_mu_B": 0, "new_bonds_angstrom": {"Si74–P238": 2.35, "Si77–P238": 2.35, "Si90–P238": 2.36, "Si93–P238": 2.32, "Si93–H239": 1.57, "Si103–H239": 1.7}, "broken_bonds_angstrom": {"Si93–Si103": 3.23, "O109–Hf138": 3.07, "Hf166–O177": 2.97}}, {"eV_higher": 2.02, "net_spin_moment_mu_B": 0, "new_bonds_angstrom": {"Si74–P238": 2.35, "Si79–H239": 1.62, "Si88–H239": 1.59, "Si90–P238": 2.36, "Si93–P238": 2.36}, "broken_bonds_angstrom": {"Si79–Si88": 3.18}}, {"eV_higher": 2.11, "net_spin_moment_mu_B": 0, "new_bonds_angstrom": {"Si77–P238": 2.36, "Si78–H239": 1.61, "Si88–H239": 1.58, "Si90–P238": 2.36, "Si93–P238": 2.36}, "broken_bonds_angstrom": {"Si78–Si88": 3.12, "O109–Hf138": 2.97}}, {"eV_higher": 2.18, "net_spin_moment_mu_B": 0, "new_bonds_angstrom": {"Si70–H239": 1.64, "Si74–P238": 2.35, "Si77–P238": 2.32, "Si77–H239": 1.58, "Si90–P238": 2.35, "Si93–P238": 2.37}, "broken_bonds_angstrom": {"Si70–Si77": 2.99}}, {"eV_higher": 2.24, "net_spin_moment_mu_B": 0, "new_bonds_angstrom": {"Si74–P238": 2.31, "Si74–H239": 1.57, "Si77–P238": 2.35, "Si84–H239": 1.6, "Si90–P238": 2.36, "Si93–P238": 2.37}, "broken_bonds_angstrom": {"Si74–Si84": 3.11}}, {"eV_higher": 2.45, "net_spin_moment_mu_B": 0, "new_bonds_angstrom": {"Si74–P238": 2.33, "Si90–P238": 2.33, "Si93–P238": 2.33, "P238–H239": 1.47}}, {"net_spin_moment_mu_B": 0, "new_bonds_angstrom": {"Si74–P238": 2.31, "Si77–P238": 2.31, "Si90–P238": 2.32, "Si93–H239": 1.75, "P238–H239": 1.56}}]}, "charge +1": {"HSE06": [{"eV_higher": 0.24, "net_spin_moment_mu_B": 1, "new_bonds_angstrom": {"Si74–P238": 2.29, "Si77–H239": 1.66, "Si90–P238": 2.31, "Si93–P238": 2.3, "P238–H239": 1.63}}], "r²SCAN": [{"eV_higher": 0.18, "net_spin_moment_mu_B": 1, "new_bonds_angstrom": {"Si74–P238": 2.29, "Si77–H239": 1.65, "Si90–P238": 2.31, "Si93–P238": 2.3, "P238–H239": 1.64}}, {"eV_higher": 0.23, "net_spin_moment_mu_B": 1, "new_bonds_angstrom": {"Si74–P238": 2.29, "Si77–P238": 2.28, "Si90–P238": 2.31, "Si93–H239": 1.66, "P238–H239": 1.69}}, {"eV_higher": 0.27, "net_spin_moment_mu_B": 1, "new_bonds_angstrom": {"Si77–P238": 2.31, "Si93–P238": 2.39, "Si93–H239": 1.56}}, {"eV_higher": 0.62, "net_spin_moment_mu_B": 1, "new_bonds_angstrom": {"Si71–H239": 1.58, "Si79–H239": 1.67, "Si90–P238": 2.36, "Si93–P238": 2.37}, "broken_bonds_angstrom": {"Si71–Si79": 3.25}}, {"eV_higher": 0.67, "net_spin_moment_mu_B": 1, "new_bonds_angstrom": {"Si74–P238": 2.35, "Si77–P238": 2.36, "Si88–H239": 1.63, "Si90–P238": 2.35, "Si93–P238": 2.36}}, {"eV_higher": 0.79, "net_spin_moment_mu_B": 1, "new_bonds_angstrom": {"Si74–P238": 2.33, "Si77–P238": 2.35, "Si93–P238": 2.36, "P238–H239": 1.44}}]}, "charge 0": {"HSE06": [{"eV_higher": 0.24, "net_spin_moment_mu_B": 0, "new_bonds_angstrom": {"Si74–P238": 2.27, "Si77–H239": 1.49, "Si90–P238": 2.28, "Si93–P238": 2.27}}], "r²SCAN": [{"eV_higher": 0.18, "net_spin_moment_mu_B": 0, "new_bonds_angstrom": {"Si74–P238": 2.27, "Si77–H239": 1.49, "Si90–P238": 2.29, "Si93–P238": 2.27}}, {"eV_higher": 0.32, "net_spin_moment_mu_B": 0, "new_bonds_angstrom": {"Si77–P238": 2.4, "Si77–H239": 1.65, "Si90–P238": 2.33, "Si93–P238": 2.32}}, {"eV_higher": 0.39, "net_spin_moment_mu_B": 0, "new_bonds_angstrom": {"Si74–P238": 2.26, "Si77–P238": 2.25, "Si90–P238": 2.29, "Si93–H239": 1.49}}, {"eV_higher": 0.44, "net_spin_moment_mu_B": 0, "new_bonds_angstrom": {"Si74–H239": 1.5, "Si77–P238": 2.26, "Si90–P238": 2.26, "Si93–P238": 2.29}}, {"net_spin_moment_mu_B": 0, "new_bonds_angstrom": {"Si74–P238": 2.31, "Si77–P238": 2.29, "Si90–P238": 2.35, "Si93–P238": 2.29, "Si103–H239": 1.52}, "broken_bonds_angstrom": {"Hf166–O177": 2.94}}, {"eV_higher": 0.68, "net_spin_moment_mu_B": 0, "new_bonds_angstrom": {"Si74–P238": 2.31, "Si77–P238": 2.32, "P238–H239": 1.5}}, {"eV_higher": 0.82, "net_spin_moment_mu_B": 0, "new_bonds_angstrom": {"Si74–P238": 2.28, "Si77–P238": 2.3, "Si93–P238": 2.32, "O139–H239": 0.98}}]}}, "charges_tried_and_not_held_with_the_passivant": {"HSE06": {"−1": "an electron lay in the stack's own empty states, wholly or in part"}, "r²SCAN": {"−1": "an electron lay in the stack's own empty states, wholly or in part"}}, "run_times": ["r²SCAN relaxation in our DFT code, 27 runs (237 to 238 atoms): 115 to 728 s each on 16 vCPUs (AMD EPYC, Intel Xeon).", "search of the defect's forms with the learned potential PET-MAD, 6 runs (237 to 238 atoms): 233 to 403 s each on 16 vCPUs (AMD EPYC, Intel Xeon).", "r²SCAN single point with a search for lower states in our DFT code, 4 runs (237 to 238 atoms): 243 to 1,078 s each on 16 vCPUs (AMD EPYC, Intel Xeon).", "r²SCAN rough single points on the proposed forms in our DFT code, 16 runs (237 to 238 atoms): 112 to 375 s each on 16 vCPUs (AMD EPYC, AMD EPYC 9755, Intel Xeon, Intel Xeon Platinum 8259CL).", "r²SCAN relaxation in our DFT code, 68 runs (237 to 238 atoms): 13 to 32 s each on one H100.", "relaxations with a learned potential, and not DFT, 18 runs (237 to 238 atoms): 3 to 11 s each on one shared H100.", "r²SCAN single point with a search for lower states in our DFT code, 10 runs (237 to 238 atoms): 16 to 27 s each on one H100.", "HSE06 relaxation in our DFT code (237 atoms): 712 s on 16 vCPUs (AMD EPYC).", "HSE06 single point with a search for lower states in our DFT code (237 atoms): 1,194 s on 32 vCPUs (AMD EPYC).", "HSE06 relaxation in our DFT code, 11 runs (237 to 238 atoms): 19 to 61 s each on one H100.", "HSE06 single point with a search for lower states in our DFT code, 7 runs (237 to 238 atoms): 56 to 75 s each on one H100.", "HISS single point with a search for lower states in our DFT code, 7 runs (237 to 238 atoms): 71 to 115 s each on one H100.", "HISS single point with a search for lower states in our DFT code (237 atoms): 1,365 s on 32 vCPUs (AMD EPYC).", "TASK single point with a search for lower states in our DFT code, 7 runs (237 to 238 atoms): 17 to 28 s each on one H100.", "TASK single point with a search for lower states in our DFT code (237 atoms): 240 s on 16 vCPUs (AMD EPYC).", "r²SCAN displacements of hydrogen in our DFT code (238 atoms): 879 s on 16 vCPUs (Intel Xeon 6975P-C).", "HSE06 relaxation in our DFT code, 6 runs (238 atoms): 20 to 39 s each on one H200.", "HSE06 single point with a search for lower states in our DFT code, 3 runs (238 atoms): 57 to 67 s each on one H200."]}